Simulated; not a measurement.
{"formula": "LiAc2SbO6", "space_group": "C2/m", "property": "electric field gradients and quadrupole couplings", "method": {"name": "r²SCAN", "program": "dft", "known_error": "In our tests on 74 crystals, 83 quadrupole couplings of various elements lay typically 10% from the measured ones, and within 25% four times in five, though small ones can be far off."}, "notes": ["The gradients are for atoms at rest. Vzz is the tensor's principal value of largest size. A coupling is the size of eQVzz/h, for the isotope's tabulated quadrupole moment Q (Stone, IAEA, INDC(NDS)-0833, 2021). A site's number counts its element's sites in the structure's order.", "Spin–orbit coupling is left out, which can move the gradients at and beside Sb. In our tests it moved some heavy elements' by next to nothing, and Bi's in Bi₂Se₃ by over half.", "We haven't compared a gradient at Ac with measurement, so the known error doesn't cover it.", "The remaining notes are on the crystal's structure and ground state.", "The gap in r²SCAN is typically 20 to 30% too narrow, by our tests."], "caution": "Some of these results are doubtful; see the notes after them.", "structure": {"cell": {"a": 9.915, "b": 5.685, "c": 5.768, "beta": 125.45}, "sites": [["Li", "2a", 0, 0, 0], ["Ac", "4i", 0.2505, 0, 0.7455], ["Sb", "2d", 0, 0.5, 0.5], ["O", "4i", 0.2597, 0, 0.1909], ["O", "8j", 0.0373, 0.256, 0.2975]], "relaxed_in": "r²SCAN", "starting_structure": "a calculated one from the Alexandria database"}, "values": {"sites": {"Li": {"Vzz_1e21_V_per_m2": 0.024, "asymmetry": 0.59, "isotope": "7Li", "quadrupole_coupling_size_MHz": 0.023, "highest_NQR_line_MHz": 0.012}, "Ac": {"Vzz_1e21_V_per_m2": -17.0, "asymmetry": 0.83}, "Sb": {"Vzz_1e21_V_per_m2": -0.75, "asymmetry": 0.45, "Vzz_axis": "at 49° to its shortest bond (to O)", "isotope": "121Sb", "quadrupole_coupling_size_MHz": 9.91, "highest_NQR_line_MHz": 2.87}, "O1": {"Vzz_1e21_V_per_m2": 6.03, "asymmetry": 0.33, "isotope": "17O", "quadrupole_coupling_size_MHz": 3.73, "highest_NQR_line_MHz": 1.1}, "O2": {"Vzz_1e21_V_per_m2": 5.71, "asymmetry": 0.08, "isotope": "17O", "quadrupole_coupling_size_MHz": 3.53, "highest_NQR_line_MHz": 1.06}}}, "ground_state": {"method": "r²SCAN", "program": "dft", "energy_above_hull_meV_per_atom": 0, "magnetic_order": "none"}, "notes_on_the_results": {"notes": ["By Löwdin's projections, Sb's p orbital along the axis of Vzz holds 0.60 electrons, and the two across it 0.60 each on average. These counts move charge from anions to cations, so they compare only between sites with like neighbours, and to about 0.03 electron. In our tests an imbalance of under 0.2 electron followed the gradient poorly.", "Where the asymmetry is near 1, Vzz's sign and axis say little."]}, "run_times": {"this_property": ["r²SCAN single point with electric field gradients (10 atoms, 300 k-points): 24 s on 4 vCPUs (Intel Xeon).", "r²SCAN single point (10 atoms, 300 k-points): 33 s on 4 vCPUs (Intel Xeon).", "Together these used 3.8 vCPU-minutes."]}}